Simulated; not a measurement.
{"formula": "TaPtGa", "space_group": "F-43m", "property": "point defect", "of": {"defect": "Sn on Ga's site"}, "method": {"name": "DD-RSH-CAM supercell at one k-point, with the atoms held where r²SCAN left them after a search in PBEsol, and corrected for its size", "program": "VASP 6.6.1, with our DFT code for the band gap and the permittivities, and pydefect 0.10.1 for the correction", "known_error": "Seventeen donors' levels were 0.19 eV from measured ones on average, but the six deeper than 0.1 eV were 0.4 off and the worst 1.7."}, "notes": ["Charges from +1 to −1 were calculated, in a supercell of 48 atoms whose images lie 10.4 Å apart. There, at one mean-value k-point, away from Γ, VASP relaxed ten defect structures with PBEsol, and then, with r²SCAN, the best at each charge that the defect held. A relaxation stops, often at its first step in the second functional, once it is predicted to gain under 4 meV more in the first or 8 meV in the second, and that gain is counted. One that runs out of steps may have up to 50 meV left. The size correction (after Kumagai and Oba) uses a static permittivity of 24.", "Only the nearest neighbours are listed, so longer bonds may be left out.", "A shallow level's depth isn't the hybrid's own, since the model takes its mass and permittivity from the study in r²SCAN.", "The remaining notes are on the crystal's structure and ground state.", "In an intermetallic compound, boride, carbide or silicide of a transition metal, the gap in r²SCAN can be too wide as well as too narrow.", "With spin–orbit coupling a gap in r²SCAN is usually too narrow, so it needn't be nearer the real one than the gap without."], "caution": "Some of these results are doubtful; see the notes after them.", "structure": {"cell": {"a": 6.018}, "sites": [["Ta", "4a", 0, 0, 0], ["Pt", "4c", 0.25, 0.25, 0.25], ["Ga", "4b", 0.5, 0.5, 0.5]], "relaxed_in": "r²SCAN", "starting_structure": "a calculated one from the Open Quantum Materials Database"}, "values": {"host_band_gap_eV": 1.25, "stable_charges": [1, 0], "further_charges_may_be_stable": true, "transition_levels": [{"charges": "+1/0", "above_valence_band_eV": 1.25, "below_conduction_band_eV": 0.0, "kind": "shallow donor"}]}, "ground_state": {"method": "r²SCAN", "program": "our DFT code", "energy_above_hull_meV_per_atom": 0, "magnetic_order": "none"}, "notes_on_the_results": {"notes": ["VASP then ran DD-RSH-CAM on two of the defect's structures and on the perfect cell, with the atoms held. Those are the states that were stable in r²SCAN or might become so, and the hybrid hasn't tested any other charge. The valence-band top is the perfect cell's highest level, moved by r²SCAN's step from its k-point to the true top, and the gap of 1.3 eV is DD-RSH-CAM's by our DFT code. These values leave out spin–orbit coupling, which narrows the ground state's gap by 0.16 eV. DD-RSH-CAM's share of exact exchange falls from 100% at short range to 5% at long range, which is the inverse of the crystal's electronic permittivity, and is half way between at 0.3 Å. Where a band edge is made of d levels whose shell isn't full, DD-RSH-CAM's gap can be far too wide: by 1 to 3 eV in the monoxides from MnO to NiO (Liu et al., 2020, J. Phys.: Condens. Matter 32, 015502). In our tests it is 0.7 eV too wide in TiO₂, whose shell is empty, and in LiCoO₂, whose cobalt has no moment, it is 6.5 eV where HSE06 gives 4.2.", "As the Fermi level rises through the gap, the defect's charge goes from +1 to 0. (+1/0) is shallow: no deeper state of its electron was found, and a hydrogen-like model with a calculated band mass of 0.24 free-electron masses binds it by under 0.01 eV. No negative state was found to be stable in the gap.", "Counting from the valence-band top, the study from r²SCAN's energies, in HSE06's gap of 1.6 eV, has (+1/0) shallow, under 0.01 eV from the conduction-band bottom by a hydrogen-like model.", "At a charge of +1, it has 4 Pt at 2.65 Å and 6 Ta at 3.05 Å, where Ga had 4 Pt at 2.61 Å and 6 Ta at 3.01 Å.", "In DD-RSH-CAM some of the charge is in a band at a charge of 0, so that state is left out.", "This method can miss carriers that trap themselves on low-spin Co in its oxides, so it may miss one on Pt here, and a shallow level may in truth be deep. At a charge of −1 the extra electrons spread widely from each of the search's usual starting structures that settled in PBEsol, whose conduction band lies too low. So four distorted starting structures were relaxed again at a k-point where that band lies 0.51 eV higher. None gave a settled structure with those electrons localised in the gap. A DX centre isn't ruled out.", "These further numbers aren't settled. A state at a charge of 0 isn't counted, since some of the charge is in a band. If it is counted, then by DD-RSH-CAM's own states, at +1 and 0, (+1/0) lies 0.08 eV inside the conduction band. The energy of so spread an electron depends on the cell. At its one k-point, the perfect crystal's lowest empty level lies 0.31 eV above the conduction-band bottom, and the electron gains up to 0.11 eV by exchange with itself."]}, "run_times": {"this_property": ["Our DFT code, r²SCAN DFPT permittivity and Born charges with their ground state (3 atoms, 432 k-points, 1,024-point k-mesh for the density and further k-points of its own for the field's response): 20 s on 4 vCPUs (AMD EPYC).", "Our DFT code, RPA@r²SCAN dielectric matrix at one q-point with its ground state (3 atoms, 2×2×2 k-mesh, 489 empty bands, 150 eV screening cutoff): 6 s on 4 vCPUs (Intel Xeon).", "Our DFT code, DD-RSH-CAM single point (3 atoms, 7×7×7 k-mesh): 18 s on 16 vCPUs (Intel Xeon).", "Our DFT code, DD-RSH-CAM's screened stand-in single point with band energies (3 atoms, 7×7×7 k-mesh, bands at 3 k-points): 35 s on 16 vCPUs (Intel Xeon).", "Our DFT code, r²SCAN single point (3 atoms, 6×6×6 k-mesh): 5 s on 4 vCPUs (Intel Xeon).", "Our DFT code, HSE06 single point with band energies (3 atoms, 7×7×7 k-mesh, bands at 3 k-points): 15 s on 16 vCPUs (AMD EPYC).", "Our DFT code, r²SCAN single point with band energies (3 atoms, 7×7×7 k-mesh, bands at 4 k-points): 6 s on 4 vCPUs (Intel Xeon).", "Our DFT code, r²SCAN DFPT Γ-point phonons, permittivity and Born charges with their ground state (3 atoms, 432 k-points, 1,024-point k-mesh for the density and further k-points of its own for the field's response): 24 s on 4 vCPUs (AMD EPYC).", "pydefect, finite-size charge corrections, 10 runs: 2 to 3 s each on 4 vCPUs, summing to 26 s.", "Its runs, timed or not, include those on the perfect crystal, and the semilocal search for the defect's structures."]}}